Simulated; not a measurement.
{"formula": "Y3Ir2Ge4", "space_group": "C2/m", "property": "Bader charges", "method": {"name": "r²SCAN, with Bader's analysis of the density", "program": "our DFT code", "known_error": "In our tests on over 100 crystals, our DFT code's and VASP's mean charges of an element differed by 0.01 e in the median, and by about 0.3 e at most, in perchlorates, where our DFT code's match a calculation with all the electrons."}, "notes": ["Sites are numbered by element in the order of the structure's list, and are given only where an element's atoms differ by 0.05 e or more.", "A Bader charge is not an oxidation state: in a salt it's usually smaller, and in an alloy it also counts how the atoms share the space.", "Our own script averages the atoms' charges, and gives any maximum of the density on a bond between two like atoms of a non-metal or metalloid to those atoms.", "Electrons between the atoms, as in an electride, count as an atom's unless the density has a maximum there.", "The values leave out spin–orbit coupling."], "values": {"mean_charges_e": {"Y": 1.74, "Ir": -1.57, "Ge": -0.52}, "charges_of_unlike_sites_e": {"Y1": 1.69, "Y2": 1.76}, "mean_basin_volumes_Å3": {"Y": 15.0, "Ir": 25.6, "Ge": 20.9}}, "structure": {"cell": {"a": 10.545, "b": 4.42, "c": 8.143, "beta": 108.72}, "sites": [["Y", "2a", 0, 0, 0], ["Y", "4i", 0.3204, 0, 0.3545], ["Ir", "4i", 0.4295, 0, 0.7471], ["Ge", "4i", 0.0468, 0, 0.3803], ["Ge", "4i", 0.3116, 0, 0.9726]], "relaxed_in": "r²SCAN", "starting_structure": "a calculated one from the Alexandria database"}, "ground_state": {"method": "r²SCAN", "program": "our DFT code", "energy_above_hull_meV_per_atom": 78, "magnetic_order": "none"}, "run_times": {"this_property": ["Our DFT code, r²SCAN single point with Bader charges (9 atoms, 480 k-points): 12 s on 16 vCPUs (Intel Xeon)."]}}